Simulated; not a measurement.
{"formula": "Ti4Sn2CP", "space_group": "P-3m1", "property": "relaxed structure and formation energy", "method": {"name": "r²SCAN", "program": "dft", "known_error": "On alloys and other crystals with few anions or none in our tests, it missed measured formation enthalpies by 0.05 eV per atom and volumes by 1.5% on average. Its competing phases and elements may have used any of our builds. Put on one zero, their energies agreed within 0.13 meV per atom in nine of ten, but about one magnetic run in fifty ended in another state."}, "notes": ["A learned potential took the relaxation's first steps, and DFT finished it. No distortion of lower symmetry was looked for, except any that an order of spins or orbitals brings, so the crystal may be unstable against one.", "The values with spin–orbit coupling rest on a further run, with no atom moved. All the others leave it out.", "The hull is built from a list of measured and predicted phases of these elements, in the same method. Most of those were relaxed by a learned potential and then loosely by DFT, which in a few left the potential's cell as it was.", "In our tests the cohesive energies of 22 transition metals missed by 0.4 eV per atom on average, and a compound carries its elements' errors in proportion.", "The states at the Fermi level are averaged over about 0.1 eV.", "A label such as Ti1 counts that element's sites, in the structure's order.", "Our list of phases has no other structure of this formula, so none was compared.", "r²SCAN puts grey tin, the reference for Sn, about 0.1 eV per atom too far below white tin, the metal (against the real difference in Mehl et al., arXiv:2010.07168). So a metal's formation energy can be about 0.1 eV too high for each Sn atom, as our fit to measured intermetallics also finds, with a wide scatter. That changes its energy above the hull only where elemental Sn is a competing phase."], "values": {"formation_energy_eV_per_atom": -0.779, "energy_above_hull_meV_per_atom": 69, "cohesive_energy_eV_per_atom": 5.31, "band_gap_eV": 0.0, "states_at_fermi_level_per_eV_per_atom": 0.53, "unenhanced_sommerfeld_coefficient_mJ_per_K2_per_mol_of_atoms": 1.25, "density_g_per_cm3": 5.99, "volume_Å3_per_atom": 16.34, "magnetic_order": "none", "formation_energy_with_spin_orbit_eV_per_atom": -0.779, "band_gap_with_spin_orbit_eV": 0.0, "states_at_fermi_level_with_spin_orbit_per_eV_per_atom": 0.53, "dimensions_of_bonding": 3, "is_polar": false, "nearest_neighbours_Å": {"Ti–C": 2.18, "Ti–P": 2.37, "Ti–Sn": 2.92}, "neighbours": {"Ti1": "3 C at 2.18 Å, 9 Ti (3 at 2.87 and 6 at 3.28 Å) and 3 Sn at 2.97 Å", "Ti2": "3 P at 2.37 Å, 3 Sn at 2.92 Å and 9 Ti (6 at 3.28 and 3 at 3.43 Å)", "Sn": "6 Ti (3 at 2.92 and 3 at 2.97 Å) and 6 Sn at 3.28 Å [anticuboctahedron]", "C": "6 Ti at 2.18 Å [CTi₆ octahedron, angles 82 to 98°]", "P": "6 Ti at 2.37 Å [PTi₆ octahedron]"}, "lowest_mixture_of_other_formulas": [{"formula": "Ti2SnC", "space_group": "P6_3/mmc", "share_of_atoms": 0.5, "formation_energy_eV_per_atom": -0.8, "structure_is_from": "the Materials Project"}, {"formula": "Ti3P2", "space_group": "Pnma", "share_of_atoms": 0.268, "formation_energy_eV_per_atom": -1.274, "structure_is_by_analogy": true}, {"formula": "Ti5Sn3P", "space_group": "P6_3/mcm", "share_of_atoms": 0.161, "formation_energy_eV_per_atom": -0.665, "structure_is_by_analogy": true}, {"formula": "Sn", "share_of_atoms": 0.071}], "energy_above_that_mixture_meV_per_atom": 69}, "structure": {"cell": {"a": 3.277, "c": 14.057}, "sites": [["Ti", "2d", "1/3", "2/3", 0.0765], ["Ti", "2d", "1/3", "2/3", 0.3982], ["Sn", "2d", "1/3", "2/3", 0.7603], ["C", "1a", 0, 0, 0], ["P", "1b", 0, 0, 0.5]], "relaxed_in": "r²SCAN", "before_relaxation": {"source": "a calculated one from the Open Quantum Materials Database", "space_group": "P-3m1", "cell": {"a": 3.281, "c": 14.13}, "sites": [["Ti", "2d", "1/3", "2/3", 0.0759], ["Ti", "2d", "1/3", "2/3", 0.3973], ["Sn", "2d", "1/3", "2/3", 0.7608], ["C", "1a", 0, 0, 0], ["P", "1b", 0, 0, 0.5]]}}, "notes_on_the_results": {"notes": ["Through its 3 C, Ti1 shares edges with 3 Ti, and corners with 9 Ti (Ti–C–Ti 98 to 180°). Through its 3 P, Ti2 shares edges with 3 Ti, and corners with 9 Ti (Ti–P–Ti 87 to 180°). That count leaves out Sn.", "The formation energy is relative to ω-Ti (lower in r²SCAN than its usual form), grey Sn, graphite and black P (measured enthalpies usually start from red P or else from white P, which lies higher).", "No lower state came from starting with parallel or opposed spins."]}, "run_times": {"relaxation_and_ground_state": ["The learned potential PET-MAD, first guess at the structure, which DFT may not use (8 atoms): 16 s on 4 vCPUs (AMD EPYC).", "r²SCAN single point, 9 runs: from 9 s (8 atoms, 98 k-points, spin-polarised) to 42 s (8 atoms, 324 k-points, spin-polarised, light settings) on 4 vCPUs (Intel Xeon), summing to 3.3 min.", "r²SCAN single point, 2 runs (16 atoms, 144 k-points, spin-polarised, light settings): 20 to 21 s each on 16 vCPUs (Intel Xeon).", "r²SCAN relaxation (8 atoms, 288 k-points, 6 steps): 16 s on 4 vCPUs (Intel Xeon).", "r²SCAN single point with band energies (8 atoms, 432 k-points, bands at 221 k-points): 11 s on 16 vCPUs (Intel Xeon).", "r²SCAN single point with density of states (8 atoms, 162 k-points, 1,296-point k-mesh for the density of states): 16 s on 4 vCPUs (Intel Xeon).", "r²SCAN+SOC single point with density of states (8 atoms, 162 k-points, 1,296-point k-mesh for the density of states): 29 s on 16 vCPUs (Intel Xeon).", "Together these used 38 vCPU-minutes."]}}